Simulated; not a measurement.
{"formula": "PbCuAsO4", "space_group": "P-1", "property": "spin–orbit splittings at the band edges", "method": {"name": "r²SCAN with spin–orbit coupling", "program": "dft", "known_error": "In our tests on 11 semiconductors with no atom heavier than tellurium, r²SCAN's split-off energies were typically 5% under the measured ones (in Carrier and Wei, arXiv:cond-mat/0403409), while its gaps are usually too narrow, and its spin splittings have had only one test against measurement (Sakano et al., arXiv:1205.3005)."}, "notes": ["The bands, and so the gap, were made self-consistent with spin–orbit coupling, with no atom moved.", "The crystal has an inversion, which with time reversal keeps every level twofold, so no band's spins are split.", "Coordinates of k are in the reciprocal axes of the conventional cell.", "The remaining notes are on the crystal's structure and ground state.", "r²SCAN binds monovalent Cu in oxides too weakly against divalent Cu and the metal, by about 0.1 eV for each Cu atom in our test against measurement. So it makes Cu₂O unstable against CuO and Cu, though the real one is stable.", "r²SCAN puts Cu's and Ag's filled d levels too high, so such a compound's gap is typically 0.8 to 1.5 eV too narrow, and can close.", "With spin–orbit coupling a gap in r²SCAN is usually too narrow, so it needn't be nearer the real one than the gap without."], "values": {"r²SCAN_gap_without_the_coupling_eV": 2.22, "r²SCAN_gap_with_the_coupling_eV": 2.03, "valence_top_at": "near k = (−0.4, 0.37, 0.29)", "conduction_bottom_at": "zone-boundary point k = (0.5, 0, 0)", "valence_spin_splitting_meV": 0, "valence_spin_splitting_coefficient_α_eV_Å": 0, "conduction_spin_splitting_meV": 0, "conduction_spin_splitting_coefficient_α_eV_Å": 0}, "structure": {"cell": {"a": 4.865, "b": 5.847, "c": 7.996, "alpha": 78.23, "beta": 74.97, "gamma": 84.06}, "sites": [["Pb", "2i", 0.0645, 0.2917, 0.3203], ["Cu", "2i", 0.377, 0.809, 0.9945], ["As", "2i", 0.4231, 0.2007, 0.6853], ["O", "2i", 0.2249, 0.3727, 0.5604], ["O", "2i", 0.2354, 0.9664, 0.8088], ["O", "2i", 0.2702, 0.9059, 0.4368], ["O", "2i", 0.4907, 0.3672, 0.8213]], "relaxed_in": "r²SCAN", "starting_structure": "a calculated one from the Materials Project"}, "ground_state": {"method": "r²SCAN", "program": "dft", "energy_above_hull_meV_per_atom": 5, "magnetic_order": "none"}, "notes_on_the_results": {"notes": ["Without the coupling, neither edge is a threefold level that lies clear of the other bands, so no split-off energy is given."]}, "run_times": {"this_property": ["r²SCAN+SOC single point with band energies (14 atoms, 60 k-points, with a search for the band edges over many further k-points): 22 s on 16 vCPUs (AMD EPYC)."]}}